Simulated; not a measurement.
{"formula": "Sc6As2S", "space_group": "C2/m", "property": "surface energy and work function", "of": {"face": "(3 1 0)", "termination": "As, with Sc at 0.13 Å beneath it as cut"}, "method": {"name": "r²SCAN on a slab", "program": "dft", "known_error": "In our r²SCAN tests on four faces of Fe and Ni, work functions were 0.25 to 1.0 eV too low, and Fe's mean surface energy matched measurement; other magnets' are untested."}, "notes": ["The slab was started in the crystal's magnetic order, and no other was tried at the face.", "The surface stress is rough: in our test on one face of a metal, it went from 0.8 to 1.9 N/m with the mesh and the thickness.", "The slab is bare and stoichiometric. A learned potential (PET-OMat) chose its cut and starting positions, from which r²SCAN relaxed it. A reconstruction may have been missed, and no other thickness was tried."], "caution": "The crystal's structure or ground state is in some doubt; see the notes after the results.", "values": {"surface_energy_J_per_m2": 1.0, "work_function_eV": 3.39, "tensile_surface_stress_averaged_over_directions_N_per_m": 1.1, "outer_atoms_move_out_from_slab_middle_A": {"As": -0.01}}, "structure": {"cell": {"a": 11.254, "b": 3.751, "c": 8.665, "beta": 90.43}, "sites": [["Sc", "4i", 0.0657, 0, 0.2757], ["Sc", "4i", 0.3574, 0, 0.0586], ["Sc", "4i", 0.3571, 0, 0.4474], ["As", "4i", 0.2516, 0, 0.7507], ["S", "2a", 0, 0, 0]], "relaxed_in": "r²SCAN", "starting_structure": "a calculated one from the Alexandria database", "slab": {"atoms": 72, "thickness_A": 10.6, "surface_cell": {"a": 8.67, "b": 15.91, "gamma": 89.7}}}, "ground_state": {"method": "r²SCAN", "program": "dft", "energy_above_hull_meV_per_atom": 3, "magnetic_order": "antiferromagnetic", "kind_of_order_is_decided_in_this_method": false}, "notes_on_the_results": {"notes": ["The cut breaks 20.3 Sc–Sc (3.16 to 3.59 Å), 8.7 Sc–As (2.79 to 2.82 Å) and 2.9 Sc–S (2.52 Å) bonds per nm², besides 1.5 Sc–As (3.58 Å) contacts, for the two new faces together.", "The remaining notes are on the crystal's structure and ground state.", "The magnetic order is undecided, since the lowest states are too close to rank with confidence. DFT often gives a metal weak moments that the real one lacks, so this one's may not be real."]}, "run_times": {"this_property": ["The learned potential PET-OMat, first guess at the structure, which DFT may not use (18 atoms): 7 s on 4 vCPUs (Intel Xeon).", "The learned potential PET-OMat, screening and relaxations of candidate slabs, 3 runs (at most 96 atoms): from 23 s (1 face) to 2.9 min (15 faces) on 16 vCPUs (AMD EPYC), summing to 4.1 min.", "r²SCAN relaxation in a fixed cell (72 atoms, 15 k-points, spin-polarised, cell with vacuum, 5 steps): 15 s on one H100 GPU.", "r²SCAN relaxation in a fixed cell, 2 runs (spin-polarised, cell with vacuum): 2.3 min (36 atoms, 40 k-points, 5 steps) and 18 min (54 atoms, 20 k-points, 8 steps) on 16 vCPUs (Intel Xeon).", "r²SCAN single point, 5 runs (spin-polarised): from 90 s (18 atoms, 600 k-points) to 9.9 min (54 atoms, 35 k-points, cell with vacuum) on 16 vCPUs, summing to 24 min.", "r²SCAN single point (18 atoms, 700 k-points, spin-polarised): 9 s on one H100 GPU.", "Together these used 13 vCPU-hours and 24 s of an H100.", "These runs were for 3 cuts of its faces together."]}}